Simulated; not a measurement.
{"formula": "Cu3Mn3Se8", "space_group": "R-3m", "property": "band gap", "method": {"name": "HSE06, without phonons or spin–orbit coupling", "program": "dft", "known_error": "In our tests HSE06 and r²SCAN disagreed on which magnets are half-metals, as on Co₂MnSi and Co₂FeSi, and we have no test of one spin's gap against measurement."}, "notes": ["HSE06 exaggerates a metal's splitting of the spins, and can make a half-metal of one that really has no such gap, or no moments.", "The calculation keeps the crystal's symmetry, so it could miss a gap that needs orbitals or charges to order, or atoms to pair.", "The remaining notes are on the crystal's structure and ground state.", "Without a U, r²SCAN can turn an insulating sulfide or selenide with moments into a metal, as r²SCAN did GaV₄S₈ in our tests, though most such metals had no gap in HSE06 either.", "r²SCAN can give a metal moments that are too large, or that the real one lacks, and can choose the wrong order."], "structure": {"cell": {"a": 7.332, "c": 18.035}, "sites": [["Cu", "3a", 0, 0, 0], ["Cu", "6c", 0, 0, 0.3784], ["Mn", "9d", 0.5, 0, 0.5], ["Se", "6c", 0, 0, 0.2448], ["Se", "18h", 0.1563, 0.8437, 0.0865]], "relaxed_in": "r²SCAN", "starting_structure": "a calculated one from the Alexandria database"}, "values": {"band_gap_eV": 0.0, "gap_of_one_spin_eV": 1.56}, "ground_state": {"method": "r²SCAN", "program": "dft", "energy_above_hull_meV_per_atom": 27, "band_gap_eV": 0.0, "magnetic_order": "ferromagnetic"}, "notes_on_the_results": {"notes": ["It is a half-metal in HSE06: the minority spin has a gap of 1.56 eV, with the Fermi level about 0.1 eV above the gap's lower edge.", "In r²SCAN it isn't a half-metal."]}, "run_times": {"this_property": ["HSE06 single point with band energies (14 atoms, 4×4×4 k-mesh, bands at 5 k-points, spin-polarised): 2.7 min on 16 vCPUs (AMD EPYC).", "HSE06 single point with band energies (14 atoms, 4×4×4 k-mesh, bands at 5 k-points, spin-polarised): 1.9 min on 32 vCPUs (AMD EPYC).", "PBEsol+U single point, 2 runs (14 atoms, 2×2×2 k-mesh, spin-polarised): 8 to 10 s each on 4 vCPUs (AMD EPYC).", "PBEsol+U search for the lowest filling of the orbitals (14 atoms, 2×2×2 k-mesh, spin-polarised, light settings): 16 s on 4 vCPUs (AMD EPYC).", "Together these used 1.7 vCPU-hours."]}}